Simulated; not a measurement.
{"formula": "Pd4CuGa", "space_group": "Cmmm", "property": "electric field gradients and quadrupole couplings", "method": {"name": "r²SCAN", "program": "our DFT code", "known_error": "In our tests on 74 crystals, 83 quadrupole couplings of various elements lay typically 10% from the measured ones, and within 25% four times in five, though small ones can be far off."}, "notes": ["The gradients are for atoms at rest. Vzz is the tensor's principal value of largest size. A coupling is the size of eQVzz/h, for the isotope's tabulated quadrupole moment Q (Stone, IAEA, INDC(NDS)-0833, 2021). A site's number counts its element's sites in the structure's order."], "caution": "Some of these results are doubtful; see the notes after them.", "structure": {"cell": {"a": 4.076, "b": 10.214, "c": 4.065}, "sites": [["Pd", "4i", 0, 0.3455, 0], ["Pd", "4j", 0, 0.1545, 0.5], ["Cu", "2a", 0, 0, 0], ["Ga", "2c", 0.5, 0, 0.5]], "relaxed_in": "r²SCAN", "starting_structure": "a calculated one from the Open Quantum Materials Database"}, "values": {"sites": {"Pd1": {"Vzz_1e21_V_per_m2": -2.87, "asymmetry": 0.13, "isotope": "105Pd", "quadrupole_coupling_size_MHz": 45.7, "highest_NQR_line_MHz": 13.7}, "Pd2": {"Vzz_1e21_V_per_m2": -2.95, "asymmetry": 0.01, "isotope": "105Pd", "quadrupole_coupling_size_MHz": 47.1, "highest_NQR_line_MHz": 14.1}, "Cu": {"Vzz_1e21_V_per_m2": -1.88, "asymmetry": 0.2, "Vzz_axis": "along b", "isotope": "63Cu", "quadrupole_coupling_size_MHz": 9.98, "highest_NQR_line_MHz": 5.02}, "Ga": {"Vzz_1e21_V_per_m2": -1.24, "asymmetry": 0.07, "isotope": "69Ga", "quadrupole_coupling_size_MHz": 5.13, "highest_NQR_line_MHz": 2.57}}}, "ground_state": {"method": "r²SCAN", "program": "our DFT code", "energy_above_hull_meV_per_atom": 0, "magnetic_order": "none"}, "notes_on_the_results": {"notes": ["By Löwdin's projections, Cu's d orbitals hold 9.75 electrons, and dxy + dx²−y² − (dxz + dyz)/2 − dz² is −0.03, with z along the axis of Vzz. These counts move charge from anions to cations, so they compare only between sites with like neighbours, and to about 0.03 electron. A positive imbalance makes Vzz more positive, but uneven p orbitals, which aren't counted, often outweigh it.", "The gradient at Pd1 and Pd2 is what is left of large parts that cancel. In our repeats of gradients over 0.3 × 10²¹ V/m² that passed our other checks, our DFT code's and VASP's sizes differed by over a quarter at 3 of 36 sites of Pd and 12 of 55 of Pt.", "At Pd1, Pd2 and Ga, a coarser mesh of k-points may change the gradient by up to a quarter, or by 0.04 × 10²¹ V/m² where it is small."]}, "run_times": {"this_property": ["Our DFT code, r²SCAN single point with electric field gradients (6 atoms, 4,680 k-points): 19 s on 16 vCPUs (AMD EPYC).", "Our DFT code, r²SCAN single point with electric field gradients (6 atoms, 2,304 k-points): 40 s on 4 vCPUs (AMD EPYC).", "Our DFT code, r²SCAN single point (6 atoms, 1,008 k-points): 22 s on 4 vCPUs (AMD EPYC).", "Together these used 9.2 vCPU-minutes."]}}